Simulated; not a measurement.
{"title": "Be dissolved in NbC", "series": ["Be in conducting carbides, between the sites", "Be in conducting carbides, on a metal's site", "Be in conducting carbides, on a non-metal's site", "Guests in NbC, between the sites", "Guests in NbC, on the C site", "Guests in NbC, on the Nb site"], "method": "Plane-wave PAW DFT in our DFT code, in a neutral periodic cell of the ideal crystal, of fixed size, at 0 K, with no zero-point energy or spin–orbit coupling. The learned potential PET-OMat-S 1.0 proposed starting structures, and gives none of the values. r²SCAN relaxed them with quicker settings: a 2×2×2 k-mesh, a smearing of 0.2 eV, coarser grids, larger cores for a host's late metals, and plane waves that fade out around 390 eV. r²SCAN's energies are single points at those structures, on a 5×5×5 mesh (interpolated from a coarser one) with that cutoff at 390 eV and a search for lower electronic and magnetic states, and are extrapolated from a smearing of 0.1 eV to none. PBEsol, RPBE and optB86b-vdW gave single points on the coarse mesh, with spin only where r²SCAN has moments and with those structures stretched to each one's own lattice, and take r²SCAN's correction for the mesh.", "definitions": "A solution energy is that of putting one guest atom in the crystal, and is positive where that costs energy. The guest comes from hexagonal close-packed Be. A removed host atom goes to a reservoir at either of two limits. Each is where the host meets that pure element (body-centred cubic Nb; diamond) or, if that comes first, where the other element's vacancies cost nothing. Each method has its own limits, which are named as in r²SCAN. These are outer bounds, which ignore antisites, the host's other compounds and any that the guest would form. A relaxation volume is by how much the defect would swell a free crystal, from the cell's pressure. The strain energy is roughly what that swelling would take off the solution energy, and hasn't been taken off. A route's highest saddle includes the making of any vacancy, and so is its activation energy in equilibrium, along its easiest direction. Routes and sites that aren't listed aren't compared, and may be lower.", "known_errors": "These solution energies haven't been checked against measurements. Interstitials' barriers in compounds haven't been checked against measurements. In compounds, activation energies were on average 51% off the measured ones, and 9 of 10 were too high. That misses our mark for the values. In tests, a final mesh 1.6 times as dense moved 9 solution energies by 0.03 eV on average (0.9% of their size, and 0.06 eV at most). Cells of twice the size moved 15 solution energies by 0.05 eV on average (1.4% of their size, and 0.19 eV at most). VASP in our DFT code's place moved 9 solution energies by 0.01 eV on average (0.3% of their size, and 0.03 eV at most).", "doubts": ["Some of these results are doubtful; see the notes after them."], "host": {"name": "NbC", "structure": "rock salt", "space_group": "Fm-3m (225)", "r²SCAN lattice constants, Å": [4.482, 4.482, 4.482], "r²SCAN bulk modulus, GPa": 311, "supercell": "128 sites, at least 12.68 Å from their images", "formation energy, eV per atom": {"r²SCAN": -0.69, "PBEsol": -0.63, "RPBE": -0.61, "optB86b-vdW": -0.65}, "r²SCAN mean Bader charges, e": {"Nb": 1.85, "C": -1.85}, "r²SCAN chemical potentials, in eV from the pure elements'": {"Nb-rich (where C vacancies cost nothing)": {"Nb": -1.32, "C": -0.06}, "C-rich": {"Nb": -1.38, "C": 0.0}}}, "sites": {"on the Nb site": {"solution energy, eV": {"against pure Nb": {"r²SCAN": 3.16, "PBEsol": 3.39, "RPBE": 3.03, "optB86b-vdW": 3.21}, "Nb-rich (where C vacancies cost nothing)": {"r²SCAN": 1.84, "optB86b-vdW": 2.03}, "C-rich": {"r²SCAN": 1.77, "optB86b-vdW": 1.91}}, "agreement": "r²SCAN, PBEsol, RPBE and optB86b-vdW put its value against pure Nb from 3.03 to 3.39 eV, a spread of 11% of r²SCAN's value.", "in r²SCAN": {"guest's nearest atoms' distances, Å": {"C": [1.88, 1.88, 1.88]}, "guest's Bader charge, e": 1.71, "guest's Bader volume, Å³": 2.0, "guest's moment, μB": 0.0, "relaxation volume, Å³": -2.7, "those distances in the perfect crystal, Å": {"C": [2.24, 2.24, 2.24, 2.24, 2.24, 2.24]}, "guest's distance from the site, Å": 0.66, "largest move of a host atom, Å": 0.07, "strain energy of the fixed cell, eV": 0.01, "atoms around the guest (x y z from it, Å)": "C -1.81 0.36 -0.36; C 0.37 0.36 1.81; C 0.37 -1.81 -0.36; Nb -1.87 -1.88 -0.35; Nb -1.88 0.39 1.88; Nb 0.40 -1.88 1.88; C 0.39 0.39 -2.64; C 0.39 2.65 -0.38; C 2.65 0.39 -0.38; Nb -1.79 0.38 -2.62; Nb 0.38 2.62 1.80; Nb 0.38 -1.80 -2.62; Nb 2.62 0.38 1.80; Nb -1.80 2.63 -0.41; Nb 2.63 -1.80 -0.41; C -1.87 -1.87 1.87"}}, "on the C site": {"solution energy, eV": {"against pure C": {"r²SCAN": 1.7, "PBEsol": 1.5, "RPBE": 1.45, "optB86b-vdW": 1.56}, "Nb-rich (where C vacancies cost nothing)": {"r²SCAN": 1.64, "optB86b-vdW": 1.43}, "C-rich": {"r²SCAN": 1.7, "optB86b-vdW": 1.56}}, "agreement": "r²SCAN, PBEsol, RPBE and optB86b-vdW put its value against pure C from 1.45 to 1.70 eV, a spread of 15% of r²SCAN's value.", "in r²SCAN": {"guest's nearest atoms' distances, Å": {"Nb": [2.33, 2.33, 2.33, 2.33, 2.33, 2.33]}, "guest's Bader charge, e": -0.01, "guest's Bader volume, Å³": 7.7, "guest's moment, μB": 0.0, "relaxation volume, Å³": 3.5, "those distances in the perfect crystal, Å": {"Nb": [2.24, 2.24, 2.24, 2.24, 2.24, 2.24]}, "guest's distance from the site, Å": 0.0, "largest move of a host atom, Å": 0.09, "strain energy of the fixed cell, eV": 0.01, "atoms around the guest (x y z from it, Å)": "Nb -2.33 0.00 0.00; Nb 2.33 0.00 0.00; Nb 0.00 2.33 -0.01; Nb 0.00 0.00 2.33; Nb 0.00 0.00 -2.33; Nb 0.00 -2.33 0.01; C -2.24 2.24 0.00; C 0.00 2.24 -2.24; C 2.24 0.00 -2.24; C -2.24 0.00 2.24; C 0.00 -2.24 2.24; C 2.24 2.24 0.00; C 2.24 0.00 2.24; C -2.24 0.00 -2.24; C 2.24 -2.25 0.00; C 0.00 2.24 2.25; C -2.25 -2.25 0.00; C 0.00 -2.25 -2.24"}}, "added, as an interstitial": {"solution energy, eV": {"r²SCAN": 2.87, "PBEsol": 2.81, "RPBE": 2.76, "optB86b-vdW": 2.79}, "agreement": "r²SCAN, PBEsol, RPBE and optB86b-vdW put it from 2.76 to 2.87 eV, a spread of 4% of r²SCAN's value.", "in r²SCAN": {"form": "The guest lies off the sites, 1.93 Å from the nearest.", "guest's nearest atoms' distances, Å": {"C": [1.83, 1.85, 1.85, 1.85], "Nb": [2.22, 2.22, 2.22, 2.23]}, "guest's Bader charge, e": 1.57, "guest's Bader volume, Å³": 1.5, "guest's moment, μB": 0.0, "relaxation volume, Å³": 7.8, "atoms around the guest (x y z from it, Å)": "C -1.06 -1.06 -1.06; C -1.06 1.07 1.07; C 1.07 -1.06 1.07; C 1.07 1.07 -1.06; Nb -1.28 1.30 -1.28; Nb -1.28 -1.28 1.30; Nb 1.30 -1.28 -1.28; Nb 1.28 1.28 1.28", "strain energy of the fixed cell, eV": 0.04}}}, "compared": {"Nb-rich (where C vacancies cost nothing)": {"lowest of these sites": {"r²SCAN": "C site", "optB86b-vdW": "C site"}, "each route's highest saddle over the guest on its lowest site, eV": {"as an interstitial": {"r²SCAN": 3.36, "optB86b-vdW": 3.5}, "by Nb vacancies": {"r²SCAN": 6.69, "optB86b-vdW": 7.41}, "by C vacancies": {"r²SCAN": 2.44, "optB86b-vdW": 2.47}}, "lowest of these routes": {"r²SCAN": "by C vacancies", "optB86b-vdW": "by C vacancies"}}, "C-rich": {"lowest of these sites": {"r²SCAN": "C site", "optB86b-vdW": "C site"}, "each route's highest saddle over the guest on its lowest site, eV": {"as an interstitial": {"r²SCAN": 3.3, "optB86b-vdW": 3.37}, "by Nb vacancies": {"r²SCAN": 6.5, "optB86b-vdW": 7.04}, "by C vacancies": {"r²SCAN": 2.5, "optB86b-vdW": 2.6}}, "lowest of these routes": {"r²SCAN": "by C vacancies", "optB86b-vdW": "by C vacancies"}}}, "notes_on_the_results": {"doubts": ["In PBEsol and RPBE, unlike r²SCAN, this ideal crystal would gain by forming vacancies or its elements at any chemical potentials, so they have no values at the limits. In PBEsol that may come only from a slight distortion of the perfect supercell.", "The route as an interstitial has doubts, which its own record lists.", "The route by Nb vacancies has doubts, which its own record lists.", "The route by C vacancies has doubts, which its own record lists."]}, "run_times": ["r²SCAN relaxation of the perfect supercell, in our DFT code (128 atoms): 99 s on 16 vCPUs (AMD EPYC).", "r²SCAN single points at the full cutoff, on the fine mesh with a search for lower electronic states, and on the coarse mesh, in our DFT code (128 atoms): 658 s on 16 vCPUs (AMD EPYC).", "single points in PBEsol, RPBE, optB86b-vdW, in our DFT code (128 atoms): 96 s on 8 vCPUs (AMD EPYC).", "relaxations of a reference crystal or molecule in each functional, in our DFT code, 8 runs (1 to 8 atoms): 4 to 12 s each on 8 vCPUs (AMD EPYC).", "a search for single sites' forms with the learned potential PET-OMat-S 1.0, which only proposes structures, 2 runs (128 atoms): 47 to 133 s each on 4 vCPUs (Intel Xeon).", "r²SCAN relaxations of one site, in our DFT code, 2 runs (128 atoms): 100 to 296 s each on 8 vCPUs (AMD EPYC 9755).", "r²SCAN single points at the full cutoff, on the fine mesh with a search for lower electronic states, and on the coarse mesh, in our DFT code, 4 runs (128 to 129 atoms): 27 to 35 s each on one H100.", "single points in PBEsol, RPBE, optB86b-vdW, in our DFT code, 3 runs (128 to 129 atoms): 10 to 15 s each on one H100.", "a search for forms and paths with the learned potential PET-OMat-S 1.0, which only proposes structures (129 atoms): 591 s on 8 vCPUs (AMD EPYC).", "a stretch of the search for the lowest path, which is many r²SCAN relaxations and elastic bands, in our DFT code (129 atoms): 54 s on one H100."]}